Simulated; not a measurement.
{"formula": "LiAc4RhO8", "space_group": "Cmmm", "property": "electric field gradients and quadrupole couplings", "method": {"name": "r²SCAN", "program": "dft", "known_error": "In our tests on 74 crystals, none a known magnet or with a U, 83 quadrupole couplings lay typically 10% from the measured ones, but small ones can be far off, and in four salts with nearly degenerate d orbitals Fe's Mössbauer splittings were mostly 1.6 to 3 times too large."}, "notes": ["The gradients are for atoms at rest. Vzz is the tensor's principal value of largest size. A coupling is the size of eQVzz/h, for the isotope's tabulated quadrupole moment Q (Stone, IAEA, INDC(NDS)-0833, 2021). A site's number counts its element's sites in the structure's order.", "We haven't compared a gradient at Ac1 and Ac2 with measurement, so the known error doesn't cover it.", "The gradients are those of the magnetic state, whose order, uneven filling of the orbitals or slight distortion can give a site a gradient or an asymmetry that the structure's symmetry forbids. Where it makes a site's atoms differ, the largest is given. An NQR line leaves out the hyperfine field of that order, which would split it.", "The values leave out spin–orbit coupling.", "The remaining notes are on the crystal's structure and ground state.", "The magnetic orders were compared without spin–orbit coupling, which is strong on Rh, and can change which is lowest.", "r²SCAN can choose the wrong magnetic order, or give one to a crystal that really has none."], "caution": "The crystal's structure or ground state is in some doubt; see the notes after the results.", "values": {"sites": {"Li": {"Vzz_1e21_V_per_m2": 0.4, "asymmetry": 0.01, "Vzz_axis": "along b", "isotope": "7Li", "quadrupole_coupling_size_MHz": 0.386, "highest_NQR_line_MHz": 0.193}, "Rh": {"Vzz_1e21_V_per_m2": 14.8, "asymmetry": 0.07}, "Ac1": {"Vzz_1e21_V_per_m2": 6.9, "asymmetry": 0.66}, "Ac2": {"Vzz_1e21_V_per_m2": -6.12, "asymmetry": 0.8}, "O1": {"Vzz_1e21_V_per_m2": 1.0, "asymmetry": 0.31, "isotope": "17O", "quadrupole_coupling_size_MHz": 0.616, "highest_NQR_line_MHz": 0.182}, "O2": {"Vzz_1e21_V_per_m2": 6.44, "asymmetry": 0.31, "isotope": "17O", "quadrupole_coupling_size_MHz": 3.99, "highest_NQR_line_MHz": 1.17}}}, "structure": {"cell": {"a": 5.896, "b": 13.088, "c": 5.847}, "sites": [["Li", "2a", 0, 0, 0], ["Rh", "2c", 0.5, 0, 0.5], ["Ac", "4i", 0, 0.3529, 0], ["Ac", "4j", 0, 0.1491, 0.5], ["O", "8m", 0.25, 0.25, 0.2474], ["O", "8o", 0.2589, 0, 0.2632]], "relaxed_in": "r²SCAN", "starting_structure": "a guess, made by putting other elements into another crystal's structure, and relaxing or resizing it with learned potentials"}, "ground_state": {"method": "r²SCAN", "program": "dft", "energy_above_hull_meV_per_atom": 13, "magnetic_order": "antiferromagnetic", "kind_of_order_is_decided_in_this_method": false}, "notes_on_the_results": {"notes": ["The remaining notes are on the crystal's structure and ground state.", "The magnetic order is undecided, since the states that were compared may fill their orbitals differently.", "Without a U, the gap in r²SCAN of a compound with moments on an open d shell can be several times too narrow."]}, "run_times": {"this_property": ["r²SCAN single point with electric field gradients (28 atoms, 100 k-points, spin-polarised): 69 s on 16 vCPUs (Intel Xeon)."]}}